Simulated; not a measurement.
{"formula": "SrScSi4N7", "space_group": "P6_3mc", "property": "surface energy and band edges", "of": {"face": "(1 0 -1 1)", "terminations": ["N, with SrN (out of SrSiN) at 0.32 Å and Si at 0.86 Å beneath it as cut", "Si (out of SrSiN), with 3 N at 0.48 Å beneath it as cut"]}, "method": {"name": "r²SCAN on a slab, with HSE06 for the band edges that are marked so", "program": "dft", "known_error": "We haven't tested such a face's values against measurement."}, "notes": ["The cut isn't flat, but goes round some atoms.", "The cut breaks 14.0 Sr–N (2.91 to 2.98 Å), 7.8 Si–N (1.70 to 1.90 Å) and 4.7 Sc–N (2.20 Å) bonds per nm², for the two new faces together.", "The slab's two sides differ, so its energy and stress are their means, and any pair of numbers is in the order of the terminations.", "The slab is bare and stoichiometric. A learned potential (PET-OMat) chose its cut and starting positions, from which r²SCAN relaxed it, with its middle held. A reconstruction may have been missed.", "The remaining notes are on the crystal's structure and ground state.", "The gap in r²SCAN is typically 20 to 30% too narrow, by our tests."], "caution": "Some of these results are doubtful; see the notes after them.", "values": {"mean_surface_energy_J_per_m2": 2.4, "ionisation_energy_eV": null, "electron_affinity_eV": null, "mean_tensile_surface_stress_averaged_over_directions_N_per_m": 0.3, "outer_atoms_move_out_from_slab_middle_A": [{"N": -0.11}, {"Si": -0.3}]}, "structure": {"cell": {"a": 5.898, "c": 9.603}, "sites": [["Sr", "2b", "1/3", "2/3", 0], ["Sc", "2b", "1/3", "2/3", 0.3727], ["Si", "2a", 0, 0, 0.4463], ["Si", "6c", 0.1737, 0.8263, 0.6826], ["N", "2a", 0, 0, 0.2546], ["N", "6c", 0.1572, 0.8428, 0.5051], ["N", "6c", 0.4921, 0.5079, 0.7393]], "relaxed_in": "r²SCAN", "starting_structure": "a calculated one from the Materials Cloud three-dimensional crystals database, as copied in the data set Massive Atomic Diversity", "slab": {"atoms": 130, "thickness_A": 22.5, "surface_cell": {"a": 5.9, "b": 11.27, "gamma": 74.8}}}, "ground_state": {"method": "r²SCAN", "program": "dft", "energy_above_hull_meV_per_atom": 0, "magnetic_order": "none"}, "notes_on_the_results": {"notes": ["Once relaxed, the slab seems to have an electric field inside, which tilts its levels from one face to the other. So its levels are unreliable, and aren't given as values.", "The slab has a gap of at most 0.2 eV, because its faces have states of their own or charge passes between them. Moments or a larger reconstruction could widen the gap and lower the energy."]}, "run_times": {"this_property": ["The learned potential PET-OMat, first guess at the structure, which DFT may not use (26 atoms): 9 s on 4 vCPUs (AMD EPYC).", "The learned potential PET-OMat, screening and relaxations of candidate slabs, 4 runs: from 2.3 min (at most 128 atoms, 1 face) to 9.2 min (at most 200 atoms, 5 faces) on 16 vCPUs, summing to 18 min.", "r²SCAN single point, 14 runs: from 20 s (26 atoms, 700 k-points) to 7.1 min (130 atoms, 50 k-points, cell with vacuum) on 16 vCPUs (AMD EPYC), summing to 24 min.", "r²SCAN single point, 5 runs: from 15 s (26 atoms, 48 k-points) to 54 s (26 atoms, 120 k-points) on 4 vCPUs (AMD EPYC), summing to 2.5 min.", "r²SCAN relaxation in a fixed cell, 8 runs (cell with vacuum): from 26 s (52 atoms, 9 k-points, 6 steps) to 5.5 min (130 atoms, 28 k-points, 6 steps) on 16 vCPUs (AMD EPYC), summing to 13 min.", "r²SCAN single point with band energies, 3 runs (cell with vacuum): from 77 s (78 atoms, 100 k-points, bands at 12 k-points) to 8.8 min (130 atoms, 50 k-points, bands at 18 k-points) on 16 vCPUs (AMD EPYC), summing to 12 min.", "r²SCAN single point with band energies, 2 runs (26 atoms, bands at 1 k-point): 13 s (32 k-points) and 16 s (48 k-points) on 4 vCPUs (AMD EPYC).", "HSE06 single point (26 atoms, 32 k-points): 20 s on 16 vCPUs (AMD EPYC).", "HSE06 single point, 3 runs (cell with vacuum): from 10 min (52 atoms, 16 k-points) to 47 min (78 atoms, 8 k-points) on 16 vCPUs (AMD EPYC), summing to 80 min.", "Together these used 40 vCPU-hours.", "These runs were for 3 cuts of its faces together."]}}